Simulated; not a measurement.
{"formula": "CrNi2Pt9", "space_group": "P4/mmm", "property": "magnetic ground state among collinear orders", "method": {"name": "r²SCAN", "program": "dft", "known_error": "On metals of V to Ni other than oxides and halides in our tests, it told rightly whether a magnet has a net moment or is an antiferromagnet in 82 of 96, made strong magnets' net moments 14% too large on average, and gave moments to 13 of 22 that have no magnetic order. Its competing phases and elements may have used any of our builds. Put on one zero, their energies agreed within 0.13 meV per atom in nine of ten, but about one magnetic run in fifty ended in another state."}, "notes": ["The moments are spins alone, and a site's is that within a sphere whose radius is about 0.4 of its atom's shortest bond.", "The values with spin–orbit coupling rest on a further run, with no atom moved and the spins started along c. All the others leave it out.", "r²SCAN puts the magnetic metals Cr, Fe and Co too low in energy beside many of their compounds, so one that has been made can seem unstable, most of all where that element is among its competing phases.", "Plain r²SCAN's moments in the antiferromagnetic metals that we tested were about right where the measured ones are large, but 1 to 2 μB too high where those are about 2 μB or less. Plain r²SCAN also gives moments, small or large, to many metals that have no magnetic order."], "caution": "Some of these results are doubtful; see the notes after them.", "structure": {"cell": {"a": 3.87, "c": 11.584}, "sites": [["Cr", "1a", 0, 0, 0], ["Ni", "2g", 0, 0, 0.3356], ["Pt", "1c", 0.5, 0.5, 0], ["Pt", "2e", 0, 0.5, 0.5], ["Pt", "2h", 0.5, 0.5, 0.3347], ["Pt", "4i", 0, 0.5, 0.169]], "relaxed_in": "r²SCAN", "starting_structure": "a calculated one from the Alexandria database"}, "values": {"magnetic_order": "antiferromagnetic", "kind_of_order_is_decided_in_this_method": true, "net_moment_μB_per_formula_unit": 0.0, "site_moments_μB": {"Cr": [3.15, -3.15], "Ni": [1.06, -1.06]}, "with_spin_orbit": {"sizes_of_spin_moments_μB": {"Cr": 3.14, "Ni": 1.02}}, "without_it_on_the_same_k_points": {"sizes_of_spin_moments_μB": {"Cr": 3.16, "Ni": 1.06}}, "list_of_orders": [{"order": "the ground state's order (spins opposed in all of the Ni–Ni pairs at 3.74 Å, all of the Cr–Cr pairs at 3.87 Å and none of the Cr–Ni pairs at 3.93 Å)", "energy_meV_per_magnetic_atom": -30}, {"order": "spins opposed in none of the Ni–Ni pairs at 3.74 Å, all of the Cr–Cr pairs at 3.87 Å and none of the Cr–Ni pairs at 3.93 Å", "energy_meV_per_magnetic_atom": -9.2}, {"order": "parallel spins", "energy_meV_per_magnetic_atom": 0}]}, "ground_state": {"method": "r²SCAN", "program": "dft", "energy_above_hull_meV_per_atom": 11}, "notes_on_the_results": {"notes": ["By their coarse meshes of k-points, the list's energies can be several meV off.", "Spins are opposed in all of the Ni–Ni pairs at 3.81 Å and in all of the Cr–Cr pairs at 3.87 Å.", "This is the lowest state found from 14 collinear starts. The list's distances and energies, per Cr or Ni atom, are from rougher runs with fewer k-points, on the structure relaxed from parallel spins. With the two compared states relaxed and with the full k-points, this state lies 28 meV per Cr or Ni atom below parallel spins. The list leaves out further states, from +9.9 up."]}}